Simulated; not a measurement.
{"formula": "K3ZnB5O10", "space_group": "P2_1/c", "property": "refractive index and optical absorption", "method": {"name": "r²SCAN by independent particles, moved to HSE06's gap, without excitons, local fields, phonons or spin–orbit coupling", "program": "dft", "known_error": "In our tests on 54 crystals with direct gaps over 1.2 eV, it missed the refractive index measured below the gap by 3% on average, while Abbe numbers were about a quarter too high, and absorption near the edge was often only half the measured."}, "notes": ["The onsets share the error of HSE06's gap. In our tests on 19 crystals other than halides to which it gave over 6 eV, HSE06 missed the measured gap, mostly an edge of absorption, by 0.65 eV on average, and was usually too narrow.", "The remaining notes are on the crystal's structure and ground state.", "The gap in r²SCAN is typically 20 to 30% too narrow, by our tests."], "values": {"refractive_index_at_long_wavelengths": 1.54, "electronic_permittivity": 2.36, "refractive_index_at_589_nm": 1.55, "refractive_index_at_589_nm_by_polarisation": {"along c": 1.54, "perpendicular to the bc plane": 1.55, "along b": 1.55}, "birefringence_at_long_wavelengths": 0.014, "birefringence_at_589_nm": 0.014, "abbe_number": 72, "onset_of_direct_absorption_at_1_per_μm_eV": 6.33, "onset_above_band_gap_eV": 0.23, "onset_of_direct_absorption_at_10_per_μm_eV": 8.21, "direct_absorption_at_589_nm_per_μm": 0, "efficiency_of_an_ideal_solar_cell_0.5_μm_thick_by_direct_absorption_percent": 0.0}, "structure": {"cell": {"a": 7.688, "b": 19.146, "c": 8.062, "beta": 121.58}, "sites": [["K", "4e", 0.1581, 0.0789, 0.0123], ["K", "4e", 0.1775, 0.0625, 0.4647], ["K", "4e", 0.2643, 0.7455, 0.2234], ["Zn", "4e", 0.3283, 0.6064, 0.0041], ["B", "4e", 0.0743, 0.1973, 0.694], ["B", "4e", 0.325, 0.5767, 0.6602], ["B", "4e", 0.326, 0.5783, 0.3542], ["B", "4e", 0.3396, 0.2114, 0.3268], ["B", "4e", 0.4421, 0.1607, 0.8723], ["O", "4e", 0.1223, 0.6807, 0.8912], ["O", "4e", 0.1312, 0.2313, 0.222], ["O", "4e", 0.2226, 0.1468, 0.7565], ["O", "4e", 0.2468, 0.5527, 0.467], ["O", "4e", 0.2517, 0.5551, 0.172], ["O", "4e", 0.2588, 0.548, 0.7697], ["O", "4e", 0.3915, 0.1438, 0.3532], ["O", "4e", 0.4615, 0.6308, 0.7271], ["O", "4e", 0.4744, 0.6286, 0.4352], ["O", "4e", 0.4815, 0.2358, 0.8967]], "relaxed_in": "r²SCAN", "starting_structure": "a calculated one from the Materials Project"}, "ground_state": {"method": "r²SCAN", "program": "dft", "energy_above_hull_meV_per_atom": 3, "magnetic_order": "none"}, "notes_on_the_results": {"notes": ["Every transition is moved up by 1.24 eV, which makes the least direct gap 6.13 eV, as in HSE06. The band gap in HSE06 is 6.10 eV, and without phonons nothing is absorbed between the two.", "The transition across r²SCAN's least direct gap, at Γ, is weak: its Kane energy 2|p|²/m is 0.34 eV, as a mean over polarisations. That is summed over the 2 transitions within about 0.03 eV of the lowest. The first transition at that point whose mean Kane energy is 1 eV or more lies 2.45 eV higher.", "Some polarisation reaches 1 per μm at 6.20 eV, and at 6.53 eV all of them do, a spread of 0.33 eV. The first polarisation lies along b and the last nearly perpendicular to the bc plane, 90° apart.", "Up to 13 eV, the mean ε₂, smoothed by 0.1 eV, has a peak of 1.9 at 9.3 eV."]}, "run_times": {"this_property": ["HSE06 single point with band energies (76 atoms, 6 k-points, bands at 7 k-points): 65 s on 32 vCPUs (AMD EPYC).", "r²SCAN single point with independent-particle optics (76 atoms, 20 k-points, 447 bands, k·p interpolation between the k-points): 85 s on 16 vCPUs (AMD EPYC).", "r²SCAN single point with independent-particle optics (76 atoms, 20 k-points, 1 k-point for the optics, 139 empty bands): 68 s on 16 vCPUs (AMD EPYC).", "Together these used 75 vCPU-minutes."]}}